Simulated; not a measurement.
{"formula": "Cu2HgGeTe4", "space_group": "I-42m", "property": "plasma frequency and Fermi velocity", "method": {"name": "r²SCAN+rVV10", "program": "The DFT code and BoltzTraP2 26.3.1", "known_error": "In our tests on 28 metals, its plasma frequencies missed the measured ones by 13% in the median and were mostly too high, most of all in the magnets Fe and FeSn, at 1.7 and 2.6 times the measured."}, "notes": ["BoltzTraP2 interpolated the bands from 1590 irreducible k-points. The sums over the Fermi surface are at 300 K, without spin–orbit coupling. The plasma frequency is Drude's, unscreened. All electrons are taken to have one mean free path λ, which isn't calculated. Correlations that make electrons heavier are left out.", "The remaining notes are on the crystal's structure and ground state.", "r²SCAN+rVV10 puts Cu's and Ag's filled d levels too high, so such a compound's gap is typically 0.6 to 1.1 eV too narrow, and can close."], "caution": "Some of these results are doubtful; see the notes after them.", "values": {"plasma_frequency_eV": 0.51, "rms_fermi_velocity_1e5_m_per_s": 3.14, "resistivity_times_mean_free_path_1e-16_ohm_m2": 685, "lowest_plasma_frequency_eV": 0.47, "highest_plasma_frequency_eV": 0.54, "resistivity_times_mean_free_path_along_best_axis_1e-16_ohm_m2": 650, "resistivity_times_mean_free_path_along_worst_axis_1e-16_ohm_m2": 767}, "structure": {"cell": {"a": 6.153, "c": 11.908}, "sites": [["Cu", "4d", 0, 0.5, 0.25], ["Hg", "2a", 0, 0, 0], ["Ge", "2b", 0, 0, 0.5], ["Te", "8i", 0.2357, 0.2357, 0.3617]], "relaxed_in": "r²SCAN+rVV10", "starting_structure": "a calculated one, made by putting other elements into a structure from the Materials Project or the Crystallography Open Database and relaxing it with the learned potential PET-OMat"}, "ground_state": {"method": "r²SCAN+rVV10", "program": "dft", "energy_above_hull_meV_per_atom": 1, "magnetic_order": "none"}, "notes_on_the_results": {"notes": ["The plasma frequency is 0.54 eV in the ab plane and 0.47 along c, with a root mean square of 0.51. On their own k-mesh, these sums have 0.029 states per eV and atom at the Fermi level.", "The resistivity times λ is 650 × 10⁻¹⁶ Ω m² in the ab plane and 767 along c, with a harmonic mean of 685.", "In this method it has few carriers, whose number rests on a slight overlap of the bands, so these figures are only rough."]}, "run_times": {"this_property": ["r²SCAN+rVV10 single point with band energies (8 atoms, 200 k-points, bands at 46 k-points): 26 s on 4 vCPUs (AMD EPYC).", "r²SCAN+rVV10 single point with band energies, 8 runs (8 atoms, 200 k-points): from 14 s (bands at 100 k-points) to 86 s (bands at 1,590 k-points) on 16 vCPUs (AMD EPYC), summing to 3.9 min.", "BoltzTraP2, band interpolation and Boltzmann transport, 5 runs (8 atoms, 4 bands): from 2 s (46 irreducible k-points) to 17 s (1,590 irreducible k-points) on 4 vCPUs (AMD EPYC), summing to 28 s.", "Together these used 66 vCPU-minutes."]}}